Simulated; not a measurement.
{"formula": "RbSc(SeO3)2", "space_group": "P6_3mc", "property": "Pockels effect", "method": {"name": "r²SCAN perturbation theory for χ⁽²⁾, the Raman tensors, the Born charges and the vibrations at Γ, in a clamped cell at 0 K and at low optical frequency", "program": "The DFT code, with our own scripts for combining those by Veithen, Gonze and Ghosez's formula", "known_error": "In our tests on ten bulk crystals with gaps over 1.5 eV in r²SCAN, a main entry was typically 16% from the measured one and 0.6 to 1.3 times it, but three or four times off against films of AlN and GaN, and other entries were rougher."}, "notes": ["r is in Voigt's notation, with x along a and z along c. Symmetry gives the entries that aren't listed, and all change sign in the inverted crystal.", "Each largest value is over all polarisations of the light and directions of the field. The field's sense, which isn't given, is the one that makes r positive, and its parts' signs follow that.", "A field E changes the refractive index n by −n³rE/2.", "The remaining notes are on the crystal's structure and ground state.", "The gap in r²SCAN is typically 20 to 30% too narrow, by our tests."], "values": {"largest_r_pm_per_V": 1.01, "largest_n3r_pm_per_V": 5.13, "largest_n3r_over_the_permittivity_along_the_field_pm_per_V": 0.73, "of_the_largest_r": {"light_polarised": "at θ = 38° from z, at any φ", "field": "at θ = 46° from z and at the light's φ plus 180°", "electrons_part_pm_per_V": 0.19, "ions_part_pm_per_V": 0.82, "clamped_permittivity_along_the_field": 8.77, "vibrations_that_give_most": [{"frequency_cm-1": 65, "part_pm_per_V": 1.89, "kinetic_energy": "76% on O and 19% on Se"}, {"frequency_cm-1": 90, "part_pm_per_V": -0.6, "kinetic_energy": "77% on Rb and 13% on Se"}]}, "of_the_largest_n3r": {"light_polarised": "at θ = 51° from z, at any φ", "field": "at θ = 48° from z and at the light's φ plus 180°", "refractive_index": 1.739, "r_pm_per_V": 0.98, "electrons_part_pm_per_V": 0.1, "ions_part_pm_per_V": 0.88, "vibrations_that_give_most": [{"frequency_cm-1": 65, "part_pm_per_V": 1.97, "kinetic_energy": "76% on O and 19% on Se"}, {"frequency_cm-1": 715, "part_pm_per_V": -0.58, "kinetic_energy": "82% on O and 18% on Se"}]}, "of_the_largest_n3r_over_the_permittivity": {"light_polarised": "at θ = 52° from z, at any φ", "field": "at θ = 17° from z and at the light's φ plus 180°", "refractive_index": 1.742, "r_pm_per_V": 0.83, "electrons_part_pm_per_V": 0.25, "ions_part_pm_per_V": 0.58, "clamped_permittivity_along_the_field": 6.04, "vibrations_that_give_most": [{"frequency_cm-1": 65, "part_pm_per_V": 0.78, "kinetic_energy": "76% on O and 19% on Se"}, {"frequency_cm-1": 90, "part_pm_per_V": -0.56, "kinetic_energy": "77% on Rb and 13% on Se"}]}, "r_pm_per_V": {"r33": 0.79, "r51": -0.75, "r13": 0.55}, "electrons_parts_pm_per_V": {"r33": 0.61, "r51": 0.14, "r13": 0.11}, "ions_parts_pm_per_V": {"r33": 0.18, "r51": -0.89, "r13": 0.44}, "refractive_indices_for_light_polarised": {"across c": 1.839, "along c": 1.613}}, "structure": {"cell": {"a": 5.622, "c": 12.263}, "sites": [["Rb", "2b", "1/3", "2/3", 0], ["Sc", "2b", "1/3", "2/3", 0.3092], ["Se", "2a", 0, 0, 0.3441], ["Se", "2b", "1/3", "2/3", 0.6527], ["O", "6c", 0.1559, 0.8441, 0.4084], ["O", "6c", 0.4904, 0.5096, 0.7119]], "relaxed_in": "r²SCAN", "starting_structure": "a measured one from the Crystallography Open Database"}, "ground_state": {"method": "r²SCAN", "program": "dft", "energy_above_hull_meV_per_atom": 0, "magnetic_order": "none"}, "notes_on_the_results": {"notes": ["The electrons' response keeps r²SCAN's own gap, which is about 4.7 eV on its k-mesh, though a mesh can miss the band edges. The cell is clamped, as above its acoustic resonances, so the part that a piezoelectric strain adds is left out.", "An assumed error of 0.06 eV/Å² in the force constants could change the largest r by about 0.41 pm/V.", "An assumed error of 0.06 eV/Å² in the force constants could change the r in the largest n³r by about 0.42 pm/V.", "An assumed error of 0.06 eV/Å² in the force constants could change the r in the largest n³r over the permittivity by about 0.19 pm/V."]}, "run_times": {"this_property": ["r²SCAN DFPT Raman tensors and χ⁽²⁾ with their ground state (20 atoms, 18 k-points, 32-point k-mesh for the density and further k-points of its own for the field's response): 1.8 min on 16 vCPUs (AMD EPYC).", "r²SCAN DFPT Γ-point phonons, permittivity and Born charges with their ground state (20 atoms, 32 k-points, further k-points of its own for the field's response): 41 s on 16 vCPUs (AMD EPYC).", "Together these used 40 vCPU-minutes."]}}